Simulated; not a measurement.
{"formula": "Ca6Au5Bi", "space_group": "Cmmm", "property": "optical response and colour of a metal", "method": {"name": "r²SCAN", "program": "dft", "known_error": "In our tests on 21 metals, its reflectance near 633 nm missed the measured one by 4 percentage points in the median, but by 19 to 28 in copper, TiN and AuAl₂, and in an earlier test by 38 in VN."}, "notes": ["The spectrum is that of independent particles, without local fields or spin–orbit coupling. The free electrons' damping isn't calculated, but taken as 0.1 eV. The transitions between bands are smeared by 0.1 eV, and their lifetimes, which would smooth peaks and dips, are left out.", "A reflectance is a flat surface's at normal incidence, and the colour is that of its mirror reflection in daylight. They and ε are means over polarisations. The film is free-standing and has that mean ε, and the sunlight is AM1.5G. The sphere is far smaller than the wavelength, and a value for a range is a mean over photon energy.", "r²SCAN puts the filled d bands of Au too high, so any transitions from them begin too low, in a true metal by some tenths of an eV.", "The lowest plasmon is taken as the first energy at which ε₁ rises through zero with an ε₂ under 2, or under 5 if that zero is sharp. The strongest peak of energy loss can lie far higher. Over 8 eV ε₁ often grazes zero, so the plasmon can be many eV wide, and another zero could have counted. Its energy hasn't been tested against measurement."], "structure": {"cell": {"a": 5.134, "b": 15.578, "c": 7.406}, "sites": [["Ca", "4k", 0, 0, 0.2371], ["Ca", "8n", 0, 0.3298, 0.2427], ["Au", "2b", 0.5, 0, 0], ["Au", "4i", 0, 0.1657, 0], ["Au", "4j", 0, 0.1717, 0.5], ["Bi", "2c", 0.5, 0, 0.5]], "relaxed_in": "r²SCAN", "starting_structure": "a calculated one from the Alexandria database"}, "values": {"unscreened_plasma_energy_of_free_electrons_eV": 3.97, "least_unscreened_plasma_energy_over_polarisations_eV": 3.37, "polarisation_of_plasmon_and_onset": "along c", "lowest_plasmon_eV": 11.22, "interband_onset_eV": null, "reflectance_percent": {"450 nm": 49, "550 nm": 60, "633 nm": 64, "650 nm": 65}, "permittivity_at_633_nm": {"ε1": -9.0, "ε2": 12}, "interband_ε2": {"0.5 eV": 53, "0.75 eV": 34, "1 eV": 22, "1.25 eV": 27, "1.5 eV": 24, "2 eV": 11, "3 eV": 5.7, "5 eV": 5.6}, "plasmonic_quality_−ε1/ε2_at_633_nm": 0.76, "colour_CIELAB": {"L*": 82, "a*": 0, "b*": 11, "C*": 11}, "sunlight_absorbed_by_an_opaque_piece_percent": 38, "daylight_through_a_10_nm_film_percent": 41, "width_of_hyperbolic_range_eV": 0.0, "absorption_of_a_small_sphere_in_water_um2_per_um3": {"400 to 700 nm": 34, "700 to 1350 nm": 5.8}, "mean_interband_ε2_from_800_to_2500_nm": 30}, "ground_state": {"method": "r²SCAN", "program": "dft", "energy_above_hull_meV_per_atom": 52, "magnetic_order": "none"}, "notes_on_the_results": {"notes": ["The free electrons' plasma energy is 3.97 eV (3.9 along a, 3.4 along b and 4.6 along c). The plasmon is given for light polarised along c, where the crystal conducts best. That polarisation's ε₁ first rises through zero at 0.98 eV, but with an ε₂ of 20 that is too damped to count as a plasmon. The lowest zero that is sharp, or has little loss, is the plasmon at 11.22 eV.", "Up to 8 eV, the mean ε₂ of the transitions between bands has local peaks of 5.7 at 4.9 eV and 4.8 at 7.2 eV. For light polarised along c, the ε₂ of the transitions between bands is already over 1 at 0.3 eV, the lowest energy that is looked at, so no onset is given. A clear window, in which it stays under 1 just above the plasmon, is looked for only where the plasmon lies under 5 eV.", "At 633 nm, by axis, ε is −12 + 13i along a, −9.0 + 11i along b and −6.1 + 12i along c. Depending on the polarisation, it reflects 69% along a, 65% along b and 58% along c, a contrast of 11 points.", "The absorption of a small sphere of it in water has no strong, clear peak between 0.5 and 5 eV, but rises to 70 μm² per μm³ by 5 eV. The sphere's plasmon needs ε₁ near −3.5 and a small ε₂.", "From 3.41 eV to 4.32 eV, ε₁ is negative for one polarisation and positive for another, and that is the widest of several such stretches. But to count as hyperbolic it has to be larger in size than ε₂ in both, and no such range is 0.05 eV wide. Within that stretch it comes nearest at 4.08 eV, where ε is 0.86 + 4.6i along a, 0.37 + 5.0i along b and −0.83 + 4.5i along c."]}, "run_times": {"this_property": ["r²SCAN single point with independent-particle optics (12 atoms, 192 k-points, 96-point k-mesh for the optics, 200 bands, k·p interpolation between the k-points): 3.3 min on 4 vCPUs (AMD EPYC)."]}}